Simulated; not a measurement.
{"formula": "Rb4In2S5", "space_group": "P-1", "property": "infrared spectrum", "method": {"name": "r²SCAN+rVV10, from the harmonic vibrations at Γ and the Born charges, with the response to a field in r²SCAN", "program": "dft", "known_error": "In our tests of r²SCAN on 200 measured infrared and Raman lines of 41 crystals, half of the frequencies were within 1.6% and nine in ten within 7%, soft ones worst, but no intensity was compared with a measurement."}, "notes": ["By symmetry, the optical modes are 33Ag, seen in Raman spectra alone; and 30Au, seen in infrared spectra alone.", "Only a few kinds of bond are examined in naming a mode's motion, so it may also stretch others.", "The lines are at their harmonic, transverse frequencies. Stability away from Γ wasn't calculated. Intensities are areas, averaged over directions and for a mole of the formula as it's written. A relative one has the largest as 100, and is null where symmetry forbids the line. Only the main shares of the kinetic energy are given.", "The remaining notes are on the crystal's structure and ground state.", "The gap in r²SCAN+rVV10 is typically 20 to 30% too narrow, by our tests."], "caution": "Some of these results are doubtful; see the notes after them.", "values": {"infrared_active_lines": 30, "strongest_line_cm-1": 338, "its_intensity_km_per_mol": 389, "total_intensity_km_per_mol": 2260, "highest_polar_longitudinal_frequency_cm-1": 367, "lines": [{"frequency_cm-1": 19, "symmetry": "Au", "relative_intensity": 6, "raman_active": false, "kinetic_energy": "Rb 90%"}, {"frequency_cm-1": 31, "symmetry": "Ag", "relative_intensity": null, "raman_active": true, "kinetic_energy": "Rb 68%, S 24%"}, {"frequency_cm-1": 35, "symmetry": "Ag", "relative_intensity": null, "raman_active": true, "kinetic_energy": "Rb 64%, S 20%, In 16%"}, {"frequency_cm-1": 41, "symmetry": "Au", "relative_intensity": 0, "raman_active": false, "kinetic_energy": "Rb 50%, In 30%, S 20%"}, {"frequency_cm-1": 43, "symmetry": "Ag", "relative_intensity": null, "raman_active": true, "kinetic_energy": "Rb 88%"}, {"frequency_cm-1": 48, "symmetry": "Au", "relative_intensity": 3, "raman_active": false, "kinetic_energy": "Rb 65%, In 18%, S 17%"}, {"frequency_cm-1": 52, "symmetry": "Ag", "relative_intensity": null, "raman_active": true, "kinetic_energy": "Rb 67%, In 17%, S 16%"}, {"frequency_cm-1": 52, "symmetry": "Ag", "relative_intensity": null, "raman_active": true, "kinetic_energy": "Rb 66%, S 21%"}, {"frequency_cm-1": 53, "symmetry": "Au", "relative_intensity": 0, "raman_active": false, "kinetic_energy": "Rb 44%, In 34%, S 22%"}, {"frequency_cm-1": 57, "symmetry": "Ag", "relative_intensity": null, "raman_active": true, "kinetic_energy": "Rb 47%, In 30%, S 23%"}, {"frequency_cm-1": 57, "symmetry": "Au", "relative_intensity": 1, "raman_active": false, "kinetic_energy": "Rb 91%"}, {"frequency_cm-1": 61, "symmetry": "Au", "relative_intensity": 1, "raman_active": false, "kinetic_energy": "Rb 90%"}, {"frequency_cm-1": 64, "symmetry": "Ag", "relative_intensity": null, "raman_active": true, "kinetic_energy": "Rb 87%"}, {"frequency_cm-1": 64, "symmetry": "Ag", "relative_intensity": null, "raman_active": true, "kinetic_energy": "Rb 90%"}, {"frequency_cm-1": 65, "symmetry": "Au", "relative_intensity": 4, "raman_active": false, "kinetic_energy": "Rb 63%, In 26%"}, {"frequency_cm-1": 68, "symmetry": "Ag", "relative_intensity": null, "raman_active": true, "kinetic_energy": "Rb 69%, In 20%"}, {"frequency_cm-1": 72, "symmetry": "Ag", "relative_intensity": null, "raman_active": true, "kinetic_energy": "Rb 78%"}, {"frequency_cm-1": 74, "symmetry": "Au", "relative_intensity": 2, "raman_active": false, "kinetic_energy": "Rb 62%, In 22%, S 16%"}, {"frequency_cm-1": 76, "symmetry": "Au", "relative_intensity": 5, "raman_active": false, "kinetic_energy": "Rb 81%"}, {"frequency_cm-1": 76, "symmetry": "Ag", "relative_intensity": null, "raman_active": true, "kinetic_energy": "Rb 57%, In 30%"}, {"frequency_cm-1": 76, "symmetry": "Au", "relative_intensity": 2, "raman_active": false, "kinetic_energy": "Rb 48%, In 35%, S 17%"}, {"frequency_cm-1": 77, "symmetry": "Ag", "relative_intensity": null, "raman_active": true, "kinetic_energy": "Rb 72%, In 20%"}, {"frequency_cm-1": 82, "symmetry": "Au", "relative_intensity": 3, "raman_active": false, "kinetic_energy": "Rb 72%, In 16%"}, {"frequency_cm-1": 83, "symmetry": "Ag", "relative_intensity": null, "raman_active": true, "kinetic_energy": "Rb 72%, In 17%"}, {"frequency_cm-1": 89, "symmetry": "Au", "relative_intensity": 8, "raman_active": false, "kinetic_energy": "Rb 53%, In 26%, S 22%"}, {"frequency_cm-1": 90, "symmetry": "Ag", "relative_intensity": null, "raman_active": true, "kinetic_energy": "Rb 53%, In 32%"}, {"frequency_cm-1": 91, "symmetry": "Au", "relative_intensity": 6, "raman_active": false, "kinetic_energy": "Rb 65%, In 18%, S 17%"}, {"frequency_cm-1": 94, "symmetry": "Au", "relative_intensity": 21, "raman_active": false, "kinetic_energy": "S 54%, Rb 33%"}, {"frequency_cm-1": 98, "symmetry": "Ag", "relative_intensity": null, "raman_active": true, "kinetic_energy": "S 45%, Rb 35%, In 20%"}, {"frequency_cm-1": 100, "symmetry": "Au", "relative_intensity": 0, "raman_active": false, "kinetic_energy": "S 70%, Rb 20%"}, {"frequency_cm-1": 101, "symmetry": "Ag", "relative_intensity": null, "raman_active": true, "kinetic_energy": "Rb 53%, S 27%, In 21%"}, {"frequency_cm-1": 104, "symmetry": "Au", "relative_intensity": 5, "raman_active": false, "kinetic_energy": "Rb 55%, In 28%, S 17%"}, {"frequency_cm-1": 105, "symmetry": "Ag", "relative_intensity": null, "raman_active": true, "kinetic_energy": "S 43%, Rb 40%, In 17%"}, {"frequency_cm-1": 109, "symmetry": "Ag", "relative_intensity": null, "raman_active": true, "kinetic_energy": "S 53%, In 28%, Rb 19%"}, {"frequency_cm-1": 114, "symmetry": "Au", "relative_intensity": 5, "raman_active": false, "kinetic_energy": "S 47%, Rb 27%, In 26%"}, {"frequency_cm-1": 119, "symmetry": "Ag", "relative_intensity": null, "raman_active": true, "kinetic_energy": "S 57%, In 34%"}, {"frequency_cm-1": 124, "symmetry": "Ag", "relative_intensity": null, "raman_active": true, "kinetic_energy": "In 57%, S 38%"}, {"frequency_cm-1": 131, "symmetry": "Ag", "relative_intensity": null, "raman_active": true, "kinetic_energy": "S 61%, In 27%"}, {"frequency_cm-1": 135, "symmetry": "Au", "relative_intensity": 22, "raman_active": false, "kinetic_energy": "S 82%"}, {"frequency_cm-1": 145, "symmetry": "Au", "relative_intensity": 32, "raman_active": false, "kinetic_energy": "S 70%, In 16%"}, {"frequency_cm-1": 146, "symmetry": "Ag", "relative_intensity": null, "raman_active": true, "kinetic_energy": "S 49%, In 27%, Rb 24%"}, {"frequency_cm-1": 149, "symmetry": "Ag", "relative_intensity": null, "raman_active": true, "kinetic_energy": "S 74%, In 19%"}, {"frequency_cm-1": 158, "symmetry": "Au", "relative_intensity": 28, "raman_active": false, "kinetic_energy": "S 82%"}, {"frequency_cm-1": 163, "symmetry": "Ag", "relative_intensity": null, "raman_active": true, "kinetic_energy": "S 83%"}, {"frequency_cm-1": 163, "symmetry": "Au", "relative_intensity": 31, "raman_active": false, "kinetic_energy": "S 87%"}, {"frequency_cm-1": 174, "symmetry": "Ag", "relative_intensity": null, "raman_active": true, "kinetic_energy": "S 84%"}, {"frequency_cm-1": 176, "symmetry": "Au", "relative_intensity": 18, "raman_active": false, "kinetic_energy": "S 86%"}, {"frequency_cm-1": 246, "symmetry": "Ag", "relative_intensity": null, "raman_active": true, "kinetic_energy": "S 87%", "motion": "stretches In–S"}, {"frequency_cm-1": 250, "symmetry": "Au", "relative_intensity": 76, "raman_active": false, "kinetic_energy": "S 83%, In 16%", "motion": "stretches In–S"}, {"frequency_cm-1": 251, "symmetry": "Ag", "relative_intensity": null, "raman_active": true, "kinetic_energy": "S 85%", "motion": "stretches In–S"}, {"frequency_cm-1": 266, "symmetry": "Ag", "relative_intensity": null, "raman_active": true, "kinetic_energy": "S 86%", "motion": "stretches In–S"}, {"frequency_cm-1": 266, "symmetry": "Au", "relative_intensity": 63, "raman_active": false, "kinetic_energy": "S 84%, In 15%", "motion": "stretches In–S"}, {"frequency_cm-1": 281, "symmetry": "Au", "relative_intensity": 10, "raman_active": false, "kinetic_energy": "S 81%, In 18%", "motion": "stretches In–S"}, {"frequency_cm-1": 284, "symmetry": "Au", "relative_intensity": 24, "raman_active": false, "kinetic_energy": "S 78%, In 22%", "motion": "stretches In–S"}, {"frequency_cm-1": 300, "symmetry": "Au", "relative_intensity": 47, "raman_active": false, "kinetic_energy": "S 79%, In 21%", "motion": "stretches In–S"}, {"frequency_cm-1": 313, "symmetry": "Ag", "relative_intensity": null, "raman_active": true, "kinetic_energy": "S 88%", "motion": "stretches In–S"}, {"frequency_cm-1": 320, "symmetry": "Au", "relative_intensity": 51, "raman_active": false, "kinetic_energy": "S 89%", "motion": "stretches In–S"}, {"frequency_cm-1": 322, "symmetry": "Ag", "relative_intensity": null, "raman_active": true, "kinetic_energy": "S 93%", "motion": "stretches In–S"}, {"frequency_cm-1": 326, "symmetry": "Ag", "relative_intensity": null, "raman_active": true, "kinetic_energy": "S 94%", "motion": "stretches In–S"}, {"frequency_cm-1": 338, "symmetry": "Au", "relative_intensity": 100, "raman_active": false, "kinetic_energy": "S 86%", "motion": "stretches In–S"}, {"frequency_cm-1": 341, "symmetry": "Au", "relative_intensity": 3, "raman_active": false, "kinetic_energy": "S 83%, In 17%", "motion": "stretches In–S"}, {"frequency_cm-1": 351, "symmetry": "Ag", "relative_intensity": null, "raman_active": true, "kinetic_energy": "S 81%, In 19%", "motion": "stretches In–S"}, {"frequency_cm-1": 356, "symmetry": "Ag", "relative_intensity": null, "raman_active": true, "kinetic_energy": "S 81%, In 19%", "motion": "stretches In–S"}]}, "structure": {"cell": {"a": 7.529, "b": 9.31, "c": 10.845, "alpha": 73, "beta": 70.46, "gamma": 85.87}, "sites": [["Rb", "2i", 0.0059, 0.2891, 0.4136], ["Rb", "2i", 0.0399, 0.6845, 0.0479], ["Rb", "2i", 0.27, 0.9716, 0.1616], ["Rb", "2i", 0.3813, 0.3204, 0.5887], ["In", "2i", 0.3761, 0.9078, 0.6714], ["In", "2i", 0.4698, 0.5041, 0.159], ["S", "2i", 0.2279, 0.0221, 0.8498], ["S", "2i", 0.2397, 0.6102, 0.3197], ["S", "2i", 0.2847, 0.0196, 0.4588], ["S", "2i", 0.3002, 0.6319, 0.7325], ["S", "2i", 0.3251, 0.3407, 0.0694]], "relaxed_in": "r²SCAN+rVV10", "starting_structure": "a calculated one from the Materials Project"}, "ground_state": {"method": "r²SCAN+rVV10", "program": "dft", "energy_above_hull_meV_per_atom": 1, "magnetic_order": "none"}, "notes_on_the_results": {"notes": ["The Born charges, as means over directions and each element's atoms, are 1.21 for Rb, 2.33 for In and −1.90 for S. A line's dipole needn't follow from the mean Born charges, since their principal values run from 0.96 to 1.46 for Rb, from 1.45 to 3.09 for In and from −2.83 to −1.28 for S.", "The lowest vibration at Γ, at 19 cm⁻¹, is too near zero to tell whether the crystal would distort."]}, "run_times": {"this_property": ["r²SCAN+rVV10 finite-difference Γ-point phonons with their ground state (22 atoms, 36 k-points): 23 s on one H100 GPU.", "r²SCAN DFPT permittivity and Born charges with their ground state (22 atoms, 36 k-points, further k-points of its own for the field's response): 5 s on one H100 GPU.", "Together these used 28 s of an H100."]}}